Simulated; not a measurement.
{"formula": "LiSrIn2Cl5", "space_group": "Cmc2_1", "property": "orbital make-up of the electronic states", "method": {"name": "r²SCAN+rVV10, with Löwdin's projections of the states", "program": "our DFT code", "known_error": "In our tests on 61 crystals, our DFT code and VASP agreed within 0.05 eV on a centre and 1 point on a share nine times in ten, but another choice of orbitals often changes a share by 10 to 60% of itself, and typically moves a centre by 0.1 eV, or by 0.3 for an early metal's d and 0.7 for a metal's p."}, "notes": ["Our DFT code projects the states on free atoms' orbitals, made orthogonal by Löwdin's method, and our own script averages over energy, so counts and shares are approximate.", "A shell's centre is the mean energy of the middle 80% of its filled states, over all its element's atoms, and its marks are the means around their 10% and 90% points. Its count includes its share of the bonds, so a formally empty shell has one too.", "Energies are from the valence-band top, and states are counted down to −17 eV. A shell may have gaps between its marks, so its centre is a mean and needn't be a level. Weight in a distant band can pull a mark far out, and the centre too.", "The shares of the highest filled and the lowest empty state are means over any states that are degenerate with them. Those within 0.3 eV can differ, since a flatter band nearby can outweigh that state.", "The rest of the states lies in shells that aren't named, such as most elements' outer s, or in no orbital, as between the atoms. Most metals' empty p shells aren't projected on, so their neighbours' counts and shares take in part of that weight.", "The empty d shell of Sr is projected on for the shares, and not for the counts.", "The d shell of Sr is wide enough to take in part of the neighbours' states, so its weight in the filled states can be too high.", "These states are calculated without spin–orbit coupling, which would split In 5p.", "The remaining notes are on the crystal's structure and ground state.", "The gap of a halide in r²SCAN+rVV10 is typically 25 to 35% too narrow, by our tests."], "structure": {"cell": {"a": 4.337, "b": 17.855, "c": 12.71}, "sites": [["Li", "4a", 0, 0.0434, 0], ["Sr", "4a", 0, 0.2975, 0.4065], ["In", "4a", 0, 0.377, 0.1039], ["In", "4a", 0, 0.4032, 0.7522], ["Cl", "4a", 0, 0.0123, 0.6649], ["Cl", "4a", 0, 0.1373, 0.4234], ["Cl", "4a", 0, 0.1776, 0.0523], ["Cl", "4a", 0, 0.2143, 0.7598], ["Cl", "4a", 0, 0.4616, 0.4178]], "relaxed_in": "r²SCAN+rVV10", "starting_structure": "a calculated one from the Alexandria database"}, "values": {"filled_shells": {"In 5s": {"electrons_per_atom": 1.9, "centre_eV": -2.42, "lower_mark_eV": -5.0, "upper_mark_eV": -0.5}, "In 5p": {"electrons_per_atom": 0.8, "centre_eV": null, "lower_mark_eV": null, "upper_mark_eV": -2.0}, "Cl 3p": {"electrons_per_atom": 5.6, "centre_eV": -3.16, "lower_mark_eV": -4.3, "upper_mark_eV": -2.2}}, "shares_within_0.3_eV_of_the_valence_band_top_percent": {"In 5s": 55, "Cl 3p": 39, "In 5p": 4, "Sr 4d": 1, "the rest": 1}, "shares_within_0.3_eV_of_the_conduction_band_bottom_percent": {"In 5p": 76, "Cl 3p": 4, "Sr 4d": 3, "In 5s": 1, "the rest": 17}, "shares_of_the_highest_filled_state_percent": {"In 5s": 54, "Cl 3p": 42, "In 5p": 2, "the rest": 1}, "shares_of_the_lowest_empty_state_percent": {"In 5p": 78, "Sr 4d": 3, "Cl 3p": 2, "the rest": 17}}, "ground_state": {"method": "r²SCAN+rVV10", "program": "our DFT code", "energy_above_hull_meV_per_atom": 63, "magnetic_order": "none"}, "notes_on_the_results": {"notes": ["Part of In 5p lies far down, among the s bands, which pull its lower mark down to −15.2 eV, and can pull its centre too, which comes out at −5.31 eV, so neither is given as a value."]}, "run_times": {"this_property": ["Our DFT code, r²SCAN+rVV10 single point with density of states, 2 runs (18 atoms, 108 k-points, 845-point k-mesh for the density of states): 2.7 to 3.2 min each on 16 vCPUs (Intel Xeon).", "Of these, the runs added for the analysis of the shells (methods run: r²SCAN+rVV10) used 43 vCPU-minutes.", "Of these, the runs added for the analysis of the band edges (methods run: r²SCAN+rVV10) used 51 vCPU-minutes.", "A calculation may also rest on runs that weren't added for it."]}}